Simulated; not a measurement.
{"step": "CHCHC* → CCHC* + H*", "face": "Al₃Ta(110)", "about": "Part of a network of reactions for the thermal atomic layer deposition of Al3Ta on itself. The slab was cut from the crystal at rev-vdW-DF2's lattice (a = 3.846, c = 8.550 Å), and is 8.1 Å thick, with its lowest 57% of atoms held and Al outermost. In rev-vdW-DF2 it had the lowest surface energy of 23 endings of 9 low-index faces that aren't polar, each in its smallest cell, at chemical potentials midway between those of the film's equilibria with its two neighbouring solids. In rev-vdW-DF2's tests of this slab with Cl, CO and an adatom, a finer k-mesh than the energies' moved an energy of adsorption by up to 0.01 eV (0.7%), a wider cell (where the site was the same) by 0.01 eV (0.6%), and more held layers by 0.04 eV (2.3%), where the percentages are of those energies' mean size.", "method": "Plane-wave PAW DFT in our DFT code. rev-vdW-DF2 made the structures and vibrations, from starts that learned potentials proposed, and r²SCAN+rVV10, optB88-vdW and RPBE are single points on those structures. optB88-vdW is close kin to rev-vdW-DF2, so their agreement shows little, and RPBE has no dispersion, so it binds large fragments too weakly. A star marks what is adsorbed. Each fragment is alone in its cell on a clean face, where a film that grows is crowded and rough. Energies are electronic, with no zero-point energy unless they say so. The slab is Al66Ta18, with its lowest 48 atoms held, in a cell of 1.40 nm² by 25 Å, with a dipole correction. Its k-mesh is 2×2 shifted for structures and 3×3 for energies, which are extrapolated from a Gaussian smearing of 0.2 eV. Each energy had a search for lower electronic states. rev-vdW-DF2's also tested for a magnet, and the other methods have spin only where it found one. Wavenumbers are with the slab held still, so by the reduced mass the stretch of a bond to one of its atoms is too low, by up to about half where that atom is much the lighter. Reactants and products are each at their lowest found, and apart, from runs that aren't among those timed here. Atoms count as bonded within 1.22 times the sum of their covalent radii plus 0.1 Å, and hollows of different stacking aren't told apart.", "search": "The learned potential PET-MAD began 18 scans and 40 guesses with the bonds half made, and refined the lowest, which it also tried at 24 other places. Another learned potential climbed from 32 copies of the lowest tops. DFT tried 2 of the lowest paths, and a lower one may exist. Moves between sites and conformers are taken to be faster than the step. One calculator jumped between all these structures, which is the likely cause of any warning on its trajectory's energy.", "known_errors": ["Against 15 barriers of small molecules on Ru, Rh, Ir and NiAl, derived from measurements (three are those of functionals that match molecular beams, one of them RPBE), the mean absolute error was 0.41 eV (46% of the mean size) in rev-vdW-DF2, 0.50 (55%) in r²SCAN+rVV10, 0.35 (39%) in optB88-vdW and 0.16 (18%) in RPBE. On average rev-vdW-DF2 put the 7 from the gas 0.56 eV (77%) too low, the 5 splittings on the surface 0.29 eV (31%) too low and the 3 recombinations 0.28 eV (22%) too high. In rev-vdW-DF2, 29 differences between them of over 0.2 eV (0.87 on average) were 58% off, and 86% had the right sign. So rev-vdW-DF2 missed our pass mark (0.2 eV and 25%, with differences under 50% off and 85% right in sign). RPBE met it. Trends between faces are barely tested. No measured case had a halogen, a precursor or a large ligand, or was on Mo or a silicide.", "A random 162 steps were searched again on PET-MAD alone, about three times as hard and from another seed. In rev-vdW-DF2 its top was over 0.1 eV lower (about 14% of a typical barrier) in 24, and that much higher in 11. Only 10 of the lower ones were converged saddles that lead to the products, and those were at most 0.5 eV lower.", "As a test of the program alone, VASP made r²SCAN+rVV10 single points on the same structures for 1099 steps of smaller fragments without spin. Its barriers differed from our DFT code's by a mean 0.004 eV (0.6% of their mean size), and by at most 0.03."], "outcome": "The top is a saddle that was converged on DFT's forces, with a negative curvature along its mode. DFT relaxations from its two sides gave the structures before and after it. Those could stop at 0.05 eV/Å, so either may be a shelf and no true minimum.", "top_above_the_reactants_eV": {"rev-vdW-DF2": 1.34, "r²SCAN+rVV10": 1.38, "optB88-vdW": 1.37, "RPBE": 1.53, "range": "0.19 eV, 14% of their mean size (0.04 eV without RPBE)"}, "reaction_energy_eV": {"rev-vdW-DF2": 0.71, "r²SCAN+rVV10": 0.72, "optB88-vdW": 0.67, "RPBE": 0.83, "range": "0.16 eV, 22% of their mean size (0.05 eV without RPBE)", "signs": "agree"}, "rates": {"about": "By transition-state theory, at kT/h over the highest in free energy of the top and the two sides, with no tunnelling, diffusion or count of equivalent paths. Where two fragments meet, a constant is per site, and is to be multiplied by both coverages. The adsorbate's atoms vibrate harmonically on a rigid slab, with imaginary modes and those under 50 cm⁻¹ raised to that, which understates the entropy of what is loosely bound.", "°C": [200, 300, 400], "forward": {"rev-vdW-DF2_zero_point_change_to_the_top_eV": -0.14, "rev-vdW-DF2_prefactor_over_the_top_at_300_°C_per_s": "8.0e+12", "log10_rate_constant_per_s": {"rev-vdW-DF2": [0.1, 2.4, 4.0], "r²SCAN+rVV10": [-0.4, 2.0, 3.7], "optB88-vdW": [-0.3, 2.1, 3.7], "RPBE": [-2.0, 0.7, 2.5], "range": [2.1, 1.7, 1.5], "range_without_RPBE": [0.5, 0.4, 0.3]}}, "backward": {"rev-vdW-DF2_zero_point_change_to_the_top_eV": 0.0, "rev-vdW-DF2_prefactor_over_the_top_at_300_°C_per_s": "6.1e+12", "log10_rate_constant_per_s": {"rev-vdW-DF2": [6.1, 7.3, 8.1], "r²SCAN+rVV10": [5.7, 6.9, 7.8], "optB88-vdW": [5.3, 6.6, 7.6], "RPBE": [5.3, 6.6, 7.6], "range": [0.8, 0.7, 0.5], "range_without_RPBE": [0.8, 0.7, 0.5]}}}, "in_rev-vdW-DF2": {"apart": {"CHCHC*": "C to 2 Al and 1 Ta; C to 2 Al", "CCHC*": "C to 2 Al and 1 Ta (×2)", "H*": "H to 2 Al"}, "along_the_path": {"before": {"eV_against_the_top_on_the_structures_mesh": -0.02, "parting_C4–H5_Å": 1.25, "bonded": "C to 2 Al and 1 Ta (×2); H to 1 Al and 1 Ta"}, "top": {"eV_against_the_top_on_the_structures_mesh": 0.0, "parting_C4–H5_Å": 1.41, "bonded": "C to 2 Al and 1 Ta (×2); H to 1 Al and 1 Ta"}, "after": {"eV_against_the_top_on_the_structures_mesh": -0.38, "parting_C4–H5_Å": 2.2, "bonded": "C to 2 Al and 1 Ta (×2); H to 2 Al and 1 Ta"}}, "at_the_top": {"bonds_to_the_slab_Å": {"C1–Al(s)": [1.95, 1.98], "C1–Ta(s)": [2.42], "C4–Al(s)": [1.98, 2.04], "C4–Ta(s)": [2.51], "H5–Ta(s)": [1.91], "H5–Al(s)": [1.98]}, "own_bonds_Å": {"C1–C2": 1.4, "C2–H3": 1.1, "C2–C4": 1.42}, "bader_charge_e": -3.31, "bader_charges_e": {"C1": -1.59, "C2": 0.03, "H3": 0.03, "C4": -1.4, "H5": -0.38}, "work_function_eV": {"clean": 4.01, "with_it": 3.92}, "d_band_centre_of_the_bonded_atoms_when_clean_eV": 0.47, "largest_move_of_a_slab_atom_Å": 0.65, "wavenumbers_cm-1": "620i 253 307 331 387 451 501 631 814 992 1132 1242 1325 1398 2967", "structure_Å": "C1 0.00 0.00 0.89; C2 -0.10 -1.14 1.69; H3 -0.08 -1.15 2.79; C4 -0.28 -2.31 0.90; H5 -1.25 -1.83 0.00; Ta(s) -0.04 -1.09 -1.28; Al(s) -1.47 1.07 0.10; Al(s) 1.42 1.09 0.12; Al(s) 1.32 -3.23 0.03; Al(s) -1.57 -3.74 0.42"}}, "run_times": ["a search for a fragment's poses with the learned potential PET-MAD (89 atoms): 488 s on 16 vCPUs (Intel Xeon).", "a search for a step's saddles with the learned potential PET-MAD (89 atoms): 1,274 s on 16 vCPUs (Intel Xeon).", "rev-vdW-DF2 search for a saddle and its ends in our DFT code, with the learned potential PET-MAD choosing the steps (89 atoms): 1,183 s on 16 vCPUs (Intel Xeon).", "rev-vdW-DF2 relaxation of a slab in our DFT code (84 atoms): 35 s on 16 vCPUs (AMD EPYC).", "rev-vdW-DF2 single point on a slab in our DFT code, with a search for lower electronic states, 3 runs (84 to 89 atoms): 18 to 930 s each on 16 vCPUs (AMD EPYC, Intel Xeon).", "r²SCAN+rVV10 single point on a slab in our DFT code, with a search for lower electronic states, 2 runs (84 to 89 atoms): 126 to 188 s each on 16 vCPUs (AMD EPYC, Intel Xeon).", "optB88-vdW single point on a slab in our DFT code, with a search for lower electronic states, 2 runs (84 to 89 atoms): 29 to 78 s each on 16 vCPUs (AMD EPYC, Intel Xeon).", "RPBE single point on a slab in our DFT code, with a search for lower electronic states, 2 runs (84 to 89 atoms): 28 to 90 s each on 16 vCPUs (AMD EPYC, Intel Xeon).", "searches for saddles and their ends with a learned potential, and not DFT (89 atoms): 24 s on one shared H100.", "rev-vdW-DF2 force constants of an adsorbate by finite differences in our DFT code (89 atoms): 784 s on 16 vCPUs (Intel Xeon)."]}